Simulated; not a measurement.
{"formula": "Gd2Zr2O7", "space_group": "C2/m", "property": "magnetocrystalline anisotropy and orbital moments", "method": {"name": "r²SCAN with spin–orbit coupling, in the projected form, by second variation, and then self-consistently", "program": "dft", "known_error": "On insulators of Gd and Eu in our tests, the results that passed our checks missed the measured anisotropy by up to 0.4 meV for each such atom. r²SCAN has no unique form for spins that can tilt. On 60 random magnets with small cells, in the DFT code but with older PAW data and coarser k-meshes, the spin–orbit part in its multicollinear form, which we trust less, differed from the projected form's by a median of 21%, and had the other sign for 6."}, "notes": ["A half-filled f shell has next to no orbital moment, so its own anisotropy is small. In our tests on gadolinium and on compounds of it and of europium, the results that passed our checks missed the measured anisotropy by up to 0.4 meV for each such atom in insulators, in r²SCAN, and by up to 1.8 in metals, in PBEsol.", "The anisotropy is for 0 K, and includes the dipolar energy. We haven't tested the orbital moments against measurements.", "The remaining notes are on the crystal's structure and ground state.", "The gap in r²SCAN is typically 20 to 30% too narrow, by our tests.", "r²SCAN can choose the wrong magnetic order, or give one to a crystal that really has none."], "caution": "The crystal's structure or ground state is in some doubt; see the notes after the results.", "values": {"anisotropy_constant_MJ_per_m3": 0.16, "anisotropy_energy_meV_per_magnetic_atom": 0.091, "easy_axis": "[0.10 0 1]", "hard_axis": "[1 0 0.06]", "direction_is_clear_of_the_known_error": false, "orbital_moments_μB": {"spins along [0.10 0 1]": {"Gd": 0.015}, "spins along b": {"Gd": 0.015}}}, "structure": {"cell": {"a": 7.002, "b": 9.578, "c": 5.59, "beta": 99.97}, "sites": [["Gd", "4g", 0, 0.3083, 0], ["Zr", "4i", 0.256, 0, 0.4012], ["O", "2c", 0, 0, 0.5], ["O", "4i", 0.4423, 0, 0.7279], ["O", "8j", 0.2327, 0.1719, 0.2023]], "relaxed_in": "r²SCAN", "starting_structure": "a calculated one from the Alexandria database"}, "ground_state": {"method": "r²SCAN", "program": "dft", "energy_above_hull_meV_per_atom": 117, "magnetic_order": "antiferromagnetic"}, "notes_on_the_results": {"notes": ["In the calculated order, spins are opposed in all of the Gd–Gd pairs at 3.67 Å. The real crystal's pattern can be another.", "Spin–orbit coupling is added to the collinear state by second variation, and then self-consistently. In r²SCAN the spin moments within atomic spheres are Gd ±6.84 μB. Without spin–orbit coupling, and on a rough k-mesh, the gap is about 4.7 eV. With the coupling, the narrowest in the self-consistent runs is 4.64 eV.", "The easiest direction comes out as [0.10 0 1]. Spins along b cost 0.091 meV per magnetic atom more, and along [1 0 0.06], the hardest, 0.141. The barrier between the first two is K = 0.158 MJ/m³. K is less than semilocal functionals can miss by for half-filled f shells, so which direction is easier isn't settled.", "In meV per magnetic atom, the energy along b less that along [0.10 0 1] is made of +0.011 from spin–orbit coupling in second variation, −0.001 from making it self-consistent and +0.081 from the dipolar fields between the atoms (without a sample's shape). Half the change in each element's spin–orbit energy is Gd +0.019, Zr −0.009, O +0.000. That splits what two elements cause together equally between them, and would add up to the first part if second order were exact.", "Orbital moments are means over a site's atoms, projected on orthogonalised (Löwdin) atomic orbitals, in second variation, and positive where parallel to the atom's spin.", "The dipolar part is summed over the spin density of the run without spin–orbit coupling. It leaves out each atom's field on itself, taking an atom to be all the points that lie nearest to it.", "In its projected form, r²SCAN sees the spin density only along the direction that is being tested, so a tilt of the spins away from that direction has no exchange field.", "The finest k-mesh has 384 points, with a smearing of 0.05 eV. The directions are compared by their free energies at that smearing. The PAW data and the cutoff, of 594 eV, are the defaults of the DFT code.", "The remaining notes are on the crystal's structure and ground state.", "Another structure of this formula, one from the Materials Project in space group Fd-3m, lies 99 meV per atom below the crystal."]}, "run_times": {"this_property": ["r²SCAN single point (11 atoms, 48 k-points, spin-polarised): 21 s on 8 vCPUs (Intel Xeon).", "NumPy and SciPy, dipolar sum over the spin density: 8 s on 8 vCPUs (Intel Xeon).", "r²SCAN single point with force-theorem magnetic anisotropy, continued from the converged state (11 atoms, 48 k-points, 384-point k-mesh for the non-self-consistent bands, spin-polarised): 2.2 min on 8 vCPUs (Intel Xeon).", "r²SCAN+SOC single point, 4 runs (11 atoms, 384 k-points, non-collinear): 5.5 to 6.1 min each on 8 vCPUs (Intel Xeon), summing to 23 min.", "Together these used 3.4 vCPU-hours."]}}